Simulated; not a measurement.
{"formula": "Rh3Sn", "space_group": "P6_3/mmc", "property": "optical response and colour of a metal", "method": {"name": "r²SCAN", "program": "dft", "known_error": "In our tests on 21 metals, its reflectance near 633 nm missed the measured one by 4 percentage points in the median, but by 19 to 28 in copper, TiN and AuAl₂, and in an earlier test by 38 in VN."}, "notes": ["The spectrum is that of independent particles, without local fields or spin–orbit coupling. The free electrons' damping isn't calculated, but taken as 0.1 eV. The transitions between bands are smeared by 0.1 eV, and their lifetimes, which would smooth peaks and dips, are left out.", "A reflectance is a flat surface's at normal incidence, and the colour is that of its mirror reflection in daylight. They and ε are means over polarisations. The film is free-standing and has that mean ε, and the sunlight is AM1.5G. The sphere is far smaller than the wavelength, and a value for a range is a mean over photon energy.", "The lowest plasmon is taken as the first energy at which ε₁ rises through zero with an ε₂ under 2, or under 5 if that zero is sharp. The strongest peak of energy loss can lie far higher. Over 8 eV ε₁ often grazes zero, so the plasmon can be many eV wide, and another zero could have counted. Its energy hasn't been tested against measurement."], "caution": "The crystal's structure or ground state is in some doubt; see the notes after the results.", "structure": {"cell": {"a": 5.593, "c": 4.463}, "sites": [["Rh", "6h", 0.8371, 0.6742, 0.25], ["Sn", "2c", "1/3", "2/3", 0.25]], "relaxed_in": "r²SCAN", "starting_structure": "a calculated one from the Materials Project"}, "values": {"unscreened_plasma_energy_of_free_electrons_eV": 4.1, "least_unscreened_plasma_energy_over_polarisations_eV": 3.45, "polarisation_of_plasmon_and_onset": "along c", "lowest_plasmon_eV": 18.89, "interband_onset_eV": null, "reflectance_percent": {"450 nm": 60, "550 nm": 64, "633 nm": 64, "650 nm": 65}, "permittivity_at_633_nm": {"ε1": -4.4, "ε2": 29}, "interband_ε2": {"0.5 eV": 66, "0.75 eV": 47, "1 eV": 53, "1.25 eV": 48, "1.5 eV": 43, "2 eV": 29, "3 eV": 18, "5 eV": 7.2}, "plasmonic_quality_−ε1/ε2_at_633_nm": 0.15, "colour_CIELAB": {"L*": 83, "a*": 1, "b*": 3, "C*": 3}, "sunlight_absorbed_by_an_opaque_piece_percent": 35, "daylight_through_a_10_nm_film_percent": 15, "width_of_hyperbolic_range_eV": 0.0, "absorption_of_a_small_sphere_in_water_um2_per_um3": {"400 to 700 nm": 12, "700 to 1350 nm": 3.0}, "mean_interband_ε2_from_800_to_2500_nm": 50}, "ground_state": {"method": "r²SCAN", "program": "dft", "energy_above_hull_meV_per_atom": 21, "magnetic_order": "none"}, "notes_on_the_results": {"notes": ["The free electrons' plasma energy is 4.10 eV (3.4 across c and 5.2 along c). The plasmon is given for light polarised along c, where the crystal conducts best. That polarisation's ε₁ first rises through zero at 0.75 eV, but with an ε₂ of 45 that is too damped to count as a plasmon. The lowest zero that is sharp, or has little loss, is the plasmon at 18.89 eV.", "For light polarised along c, the ε₂ of the transitions between bands is already over 1 at 0.3 eV, the lowest energy that is looked at, so no onset is given. A clear window, in which it stays under 1 just above the plasmon, is looked for only where the plasmon lies under 5 eV.", "At 633 nm, by axis, ε is 0.86 + 34i across c and −15 + 20i along c. Depending on the polarisation, it reflects 61% across c and 71% along c, a contrast of 9 points by the unrounded values.", "The absorption of a small sphere of it in water has no strong, clear peak between 0.5 and 5 eV, but rises to 72 μm² per μm³ by 5 eV. The sphere's plasmon needs ε₁ near −3.5 and a small ε₂.", "From 6.54 eV to 7.31 eV, ε₁ is negative for one polarisation and positive for another, and that is the widest of several such stretches. But to count as hyperbolic it has to be larger in size than ε₂ in both, and no such range is 0.05 eV wide. Within that stretch it comes nearest at 6.80 eV, where ε is −1.3 + 4.4i across c and 0.51 + 4.9i along c.", "The remaining notes are on the crystal's structure and ground state.", "The crystal lies 21 meV per atom above another structure of this formula, one from our own calculations in space group I4/mmm."]}, "run_times": {"this_property": ["r²SCAN single point with independent-particle optics (8 atoms, 640 k-points, 134 bands, k·p interpolation between the k-points): 2.1 min on 4 vCPUs (Intel Xeon)."]}}